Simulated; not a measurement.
{"formula": "YFeCuSi2", "space_group": "I-4m2", "property": "altermagnetism and spin splitting", "method": {"name": "r²SCAN", "program": "dft", "known_error": "Its classing of a given order agreed with a second analysis for all 137 antiferromagnets in our tests, so it is as sure as the calculated order and structure."}, "notes": ["The remaining notes are on the crystal's structure and ground state.", "r²SCAN puts the magnetic metals Cr, Fe and Co too low in energy beside many of their compounds, so one that has been made can seem unstable, most of all where that element is among its competing phases.", "r²SCAN can give a metal moments that are too large, or that the real one lacks, and can choose the wrong order."], "structure": {"cell": {"a": 3.986, "c": 9.792}, "sites": [["Y", "2a", 0, 0, 0], ["Fe", "2c", 0, 0.5, 0.25], ["Cu", "2d", 0, 0.5, 0.75], ["Si", "4e", 0, 0, 0.3764]], "relaxed_in": "r²SCAN", "starting_structure": "a calculated one from the Open Quantum Materials Database"}, "values": {"is_altermagnet": false, "largest_spin_moment_within_a_sphere_μB": 2.15}, "ground_state": {"method": "r²SCAN", "program": "dft", "energy_above_hull_meV_per_atom": 22, "magnetic_order": "antiferromagnetic"}, "notes_on_the_results": {"notes": ["In the calculated order, spins are opposed in all of the Fe–Fe pairs at 3.99 Å and in 1/3 at 5.65 Å. The real crystal's pattern can be another.", "It isn't an altermagnet, since a translation takes one spin's atoms to the other's, which makes the two spins' bands the same at every k-point. None of the orders that were searched is one."]}}